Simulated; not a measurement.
{"formula": "CaTaO2N", "space_group": "Pmc2_1", "property": "relaxed structure and ground state", "method": {"name": "PBE0", "program": "dft", "in_general": "The crystal is relaxed with density functional theory in a plane-wave PAW code, using PBE0, a hybrid functional with a quarter of exact exchange, with spin. DFT starts from a learned potential's guess (PET-MAD or PET-OMat) where that lies near the starting structure, and from the starting structure too where the guess goes far. A few collinear magnetic orders are tried wherever a moment survives, and the relaxation keeps the starting symmetry unless such an order lowers it. All this is at 0 K, for perfectly ordered crystals, without zero-point energy, spin–orbit coupling, a Hubbard U or long-range dispersion forces. Here r²SCAN relaxes each crystal first and searches its magnetic orders. PBE0 then relaxes it again on a coarser k-mesh, and its energy is corrected to the usual mesh by the change that r²SCAN shows between the two. In HSE06, where we tested it, that leaves an error of about 2 meV per atom in an insulator, and up to 20 in a metal. Where both functionals give a crystal no moments and a gap of over 0.15 eV, and r²SCAN shows that the coarser mesh displaces its structure, that is corrected in the same way.", "caveats": ["Here k is in the reciprocal axes of the conventional cell. PBE0 is meant for wide gaps. In our tests, those that it put under 5 eV were 0.5 eV too wide on average, though ZnO's and AgCl's were a little too narrow.", "The real crystal has O and N mixed. This is an ordered model of it."]}, "structure": {"cell": {"a": 7.783, "b": 5.562, "c": 5.667}, "sites": [["Ca", "2a", 0, 0.2378, 0], ["Ca", "2b", 0.5, 0.2569, 0.077], ["Ta", "4c", 0.2543, 0.2639, 0.5441], ["O", "2a", 0, 0.3263, 0.5405], ["O", "2b", 0.5, 0.1545, 0.4978], ["O", "4c", 0.2048, 0.0374, 0.2288], ["N", "4c", 0.2941, 0.4652, 0.8089]], "relaxed_in": "PBE0", "starting_structure": "a calculated one from the Materials Project", "before_relaxation": {"space_group": "Pmc2_1", "cell": {"a": 7.858, "b": 5.597, "c": 5.715}, "sites": [["Ca", "2a", 0, 0.2321, 0], ["Ca", "2b", 0.5, 0.2577, 0.0868], ["Ta", "4c", 0.2541, 0.2654, 0.5494], ["O", "2a", 0, 0.332, 0.5555], ["O", "2b", 0.5, 0.1533, 0.5084], ["O", "4c", 0.202, 0.0376, 0.2414], ["N", "4c", 0.296, 0.4643, 0.8212]]}}, "values": {"volume_Å3_per_atom": 12.26, "density_g_per_cm3": 7.23, "formation_energy_eV_per_atom": -2.507, "band_gap_eV": 3.49, "least_direct_gap_eV": 3.56, "magnetic_order": "none"}, "notes_on_the_results": {"notes": ["Relaxed CaTaO₂N: space group Pmc2_1, 20 atoms in the primitive cell, 12.26 Å³ per atom, 7.23 g/cm³", "Neighbours: Ca1 has 8 O (6 at 2.34 to 2.69 and 2 at 3.10 to 3.15 Å) and 2 N at 2.83 Å [2 more N at 3.32 Å]. Ca2 has 4 O (1 at 2.33, 1 at 2.45 and 2 at 2.74 Å) and 4 N (2 at 2.49 and 2 at 2.59 Å) [2 more O at 3.30 to 3.33 Å]. Ta has 2 N at 1.90 and 2.04 Å and 4 O (2 at 2.01, 1 at 2.02 and 1 at 2.22 Å) [TaN₂O₄ octahedron, uneven bonds, angles 84 to 97°]. O1 has 2 Ta at 2.01 Å (160° apart) and 4 Ca (2 at 2.44 to 2.65 and 2 at 3.10 to 3.15 Å). O2 has 2 Ta at 2.02 Å (142° apart) and 2 Ca at 2.33 and 2.45 Å. O3 has 2 Ta at 2.01 and 2.22 Å and 3 Ca (1 at 2.34, 1 at 2.69 and 1 at 2.74 Å). N has 2 Ta at 1.90 and 2.04 Å (158° apart) and 3 Ca (1 at 2.49, 1 at 2.59 and 1 at 2.83 Å). The shortest Ca–Ta distance is 3.26 Å, Ta–Ta 3.82 Å and Ca–Ca 3.88 Å.", "Formation energy: −2.507 eV per atom, from fcc Ca (space group Fm-3m), bcc Ta (space group Im-3m), O₂ molecules and N₂ molecules.", "Magnetism: no moments.", "r²SCAN had relaxed the crystal to 12.27 Å³ per atom.", "Band gap (PBE0): 3.49 eV, indirect, from the zone-boundary point k = (0.5, 0, 0) to Γ. The least direct gap is 3.56 eV, at Γ. On this structure r²SCAN's gap is 2.08 eV, and its least direct gap is 2.15 eV. Here k is in the reciprocal axes of the conventional cell. PBE0 is meant for wide gaps. In our tests, those that it put under 5 eV were 0.5 eV too wide on average, though ZnO's and AgCl's were a little too narrow."]}, "run_times": {"this_calculation": ["The learned potential PET-MAD, first guess at the structure, which DFT may not use (20 atoms): 10 s on 4 vCPUs (AMD EPYC).", "r²SCAN single point, 4 runs (20 atoms): from 7 s (24 k-points) to 37 s (36 k-points, spin-polarised) on 4 vCPUs (AMD EPYC), summing to 99 s.", "r²SCAN relaxation (20 atoms, 36 k-points, 7 steps): 21 s on 4 vCPUs (AMD EPYC).", "PBE0 relaxation (20 atoms, 24 k-points, 6 steps): 67 s on 16 vCPUs (AMD EPYC).", "r²SCAN single point with band energies (20 atoms, 36 k-points, bands at 71 k-points): 13 s on 16 vCPUs (AMD EPYC).", "r²SCAN single point with band energies, 2 runs (20 atoms, 36 k-points): 13 s (bands at 16 k-points) and 17 s (bands at 33 k-points) on 4 vCPUs (AMD EPYC).", "PBE0 single point with band energies (20 atoms, 32 k-points, bands at 1 k-point): 50 s on 16 vCPUs (Intel Xeon).", "Together these used 45 vCPU-minutes."]}}